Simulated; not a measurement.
{"what": "Modifying a surface, as before an etch: N replaced by 3 Br, on bare GaN(10-10)", "coverage": "1 exchange in the cell, which is 1.0 per nm², or 1/6 for each (1×1) cell of the unreconstructed face", "series": "The coverage changes, through 1, 2, 3 and 4 in the cell.", "method": "Plane-wave PAW DFT in our DFT code, with a smooth cutoff centred on 570 eV, a Γ-centred 2×2 mesh, a dipole correction, and Gaussian smearing of 0.02 eV, extrapolated to zero. Slabs and gases were relaxed in r²SCAN+rVV10. RPBE, rev-vdW-DF2 and HSE06 are single points on the r²SCAN+rVV10 structures and lattice, and of those only rev-vdW-DF2 has dispersion. The cell keeps the untreated lattice, so a modified layer can be strained. Energies have no zero-point, thermal or spin–orbit terms, and none is a barrier. Each slab's energy had a search for lower electronic states, spin-polarised ones included (a lighter one in HSE06). Each gas is the lowest of a few shapes, in each functional's own lowest spin, which needn't be the measured ground state.", "starting_surface": "Ga₄₈N₄₈, over 98.6 Å². The slab was cut from the bulk crystal, with 4 bilayers and a bare, relaxed back. The lowest 2 are held.", "search": "Basin hopping with short anneals, on the learned potentials PET-MAD-XS and PET-MAD-S (1.6), which have no spin, tried 5,202 structures, with the added atoms on the surface, in its bonds and beneath it. The lowest structures on like materials and with other added elements were also tried here, first on a learned potential. The surface's own atoms could move, but none was added or lost beyond the exchange, which fixes only the net composition. A structure didn't count if a molecule had come off, if two like added atoms had bonded, if one lay among the held atoms, or if it stood over 6 Å above the starting top. DFT calculated 16 of them and relaxed 10, with PET-MAD-S choosing the optimiser's steps. The lowest in this cell needn't be the real surface's form, nor one that it can reach.", "known_errors": "This surface's values haven't been checked against measurements. On elemental metals, r²SCAN+rVV10 overbound 14 measured adatoms by a mean 12% of their bonds (0.41 eV), and RPBE erred by 5%. Against nine measured enthalpies of reactions among main-group gases, the bare electronic energies were off by a mean 2% (0.16 eV) in r²SCAN+rVV10, 8% in RPBE, 5% in rev-vdW-DF2 and 2% in HSE06. Against four of tungsten's fluorides, which also lack spin–orbit coupling, r²SCAN+rVV10 overbound by a mean 7% (0.9 eV). Removal energies haven't been checked against measurements, and aren't etch rates. They can jump by several eV between coverages, with how well the hole heals. Of about 1,600 whose remaining atoms another calculation also reached, a fifth were over 10% lower with the rest in its lowest known form. RPBE's removal energies can be far below the others'. In one test each on Si, TiN and HfO₂, relaxing the slabs in RPBE at its own volume raised them by 1, 5 and 19% (up to 0.65 eV), which closed under a fifth of that difference. A second search, twice as hard and from another seed, ended over 0.05 eV a cell above or below the first in 3 of 78 plain overlayers, and in 33 of 76 rebuilt layers. Those 33 differed by a median 3% of the mean reaction energy (0.04 eV), and four by over 10%. On the same structures and one k-point, VASP differed from our DFT code by a mean 0.7% in both 173 reaction energies (0.01 eV) and 100 removal energies (0.03 eV). Lower structures can still have been missed. A rebuilt layer's shift of levels depends on the structure that its search ended in, which all the methods share. In 76 such layers a second search moved it by a mean 22% (0.24 eV) in r²SCAN+rVV10, and by up to 2 eV, with a change of sign. It moved 78 plain overlayers' shifts by a mean 4%, and seven of those by 0.05 to 0.5 eV.", "lowest_structure_in_r²SCAN+rVV10": "Back bonds broken in the cell, besides those of the atoms that were exchanged: 0. Added atoms that lie beneath a neighbour: 0. Atoms other than H, N, O, S and halogens that lie over 1.2 Å from the starting places that they best match: 1 Ga (up to 1.3 Å). New bonds among the surface's own atoms: 1 Ga–N.", "reaction_energies_eV (negative is downhill)": [{"reaction": "N(surface) + 3 HBr(g) → 3 Br(surface) + NH₃(g)", "mean_from_the_starting_surface": {"r²SCAN+rVV10": -4.77, "RPBE": -3.46, "rev-vdW-DF2": -4.26, "HSE06": -4.26}, "methods_on_its_sign": "they agree"}, {"reaction": "N(surface) + 3/2 Br₂(g) → 3 Br(surface) + 1/2 N₂(g)", "mean_from_the_starting_surface": {"r²SCAN+rVV10": -5.34, "RPBE": -4.08, "rev-vdW-DF2": -4.75, "HSE06": -4.78}, "methods_on_its_sign": "they agree"}], "taking_off_an_atom": {"about": "The energy to take one atom of the surface into the gas, alone or with ligands from within 5 Å. PET-MAD-S ranked up to 12 unlike atoms that have enough within that reach, mostly with only their own and the nearest others, and DFT relaxed what the easiest of those left behind. That had no further search, so each value is an upper bound on its reaction's energy in this cell. A lone atom was taken from a modified site. Bonds and moves are net changes, since a like atom can drop into the hole. Only these products were tried.", "from_this_surface": [{"leaves_as": "GaBr₃(g)", "its_unpaired_electrons_in_r²SCAN+rVV10": 0, "energy_eV": {"r²SCAN+rVV10": 5.49, "RPBE": 3.07, "rev-vdW-DF2": 4.73, "HSE06": 4.54}, "methods_on_the_sign": "they agree", "bonds_cut": {"Ga–N": 3, "Ga–Br": 3}, "its_ligands": "It had 1 of its 3 ligands, and took 2 from other atoms.", "atoms_tried": 2, "largest_move_of_the_rest_Å": 0.39}]}, "the_modified_layer": {"about": "All in r²SCAN+rVV10, as means over each group. For the surface's own atoms, two numbers are the values before and after the modification. Bonds are judged by distance. A back bond joins two of the starting surface's atoms, other than H and terminal groups, and counts as broken once it's 25% longer or another atom has gone into it. ICOHP (more negative for a stronger covalent bond, and not a bond energy) and the bond order ICOBI come from our DFT code's own, still provisional projection, and compare only between bonds of the same elements. Bader's charges are left out where their basins are in doubt. Löwdin's depend on the projection, and show only trends.", "added_atoms": [{"atoms": "2 Br, bonded to 1 Ga", "height_over_those_Å": 2.28, "Bader_charge_e": -0.54, "Löwdin_charge_e": -0.2, "Br–Ga": {"length_Å": 2.301, "ICOHP_eV": -6.67, "ICOBI": 0.94}}, {"atoms": "1 Br, bonded to 2 Ga", "height_over_those_Å": 1.53, "Bader_charge_e": -0.52, "Löwdin_charge_e": 0.08, "Br–Ga": {"length_Å": 2.423, "ICOHP_eV": -4.46, "ICOBI": 0.59}}], "lowest_and_highest_added_atom_over_the_starting_top_Å": [0.65, 2.55], "mean_distance_to_the_nearest_like_added_atom_Å": {"Br": 3.45}, "the_surface's_atoms": [{"atoms": "4 Ga, bonded to 1 Br of the added atoms", "rise_Å": 0.18, "Bader_charge_e": [1.62, 1.61], "change_of_Löwdin_charge_e": -0.12, "back_bonds_an_atom": {"before": 3.5, "kept": 2.8, "lost_in_the_exchange": 0.8, "new": {"N": 0.2}}, "kept_back_bonds": {"to": "N", "length_Å": [1.918, 1.941], "ICOHP_eV": [-5.96, -5.65], "ICOBI": [0.715, 0.679]}}], "broken_back_bonds_in_the_cell": 0}, "levels_eV": {"about": "The edges are the highest filled and lowest empty levels on the mesh, from the vacuum over the top face. The whole slab's are often states of its untreated back, so the upper half's take only levels with a third or more of their weight above about the starting slab's middle, and can jump by 1 eV or more as a level crosses that share. They are a thin slab's, which may be surface states, and aren't the bulk's ionisation energy or electron affinity.", "edges": {"r²SCAN+rVV10": {"before": {"whole_slab": [-5.87, -3.91], "upper_half": [-5.87, -3.91]}, "after": {"whole_slab": [-6.89, -4.88], "upper_half": [-6.89, -4.88]}}, "HSE06": {"before": {"whole_slab": [-6.27, -3.46], "upper_half": [-6.27, -3.46]}, "after": {"whole_slab": [-7.4, -4.52], "upper_half": [-7.4, -3.78]}}}, "rise_of_the_vacuum_level_over_the_held_atoms'_potential": {"r²SCAN+rVV10": 1.08, "RPBE": 1.08, "rev-vdW-DF2": 0.98, "HSE06": 1.18}}, "other_structures": {"others_that_r²SCAN+rVV10_relaxed_to_within_0.01_to_0.2_eV_a_cell": 4, "some_with_other_sites_or_bonds (which needn't be the next lowest)": [{"r²SCAN+rVV10_energy_above_this_one_eV_a_cell": 0.04, "added_atoms": "2 Br bonded to 2 Ga; 1 Br bonded to 1 Ga. Broken bonds of the surface's own: 0. New ones: 1."}, {"r²SCAN+rVV10_energy_above_this_one_eV_a_cell": 0.99, "added_atoms": "2 Br bonded to 2 Ga; 1 Br bonded to 1 Ga. Broken bonds of the surface's own: 2. New ones: 2."}]}, "structure": {"about": "Relaxed in r²SCAN+rVV10, in Cartesian Å, and without its 48 deepest atoms.", "cell": [[10.845, 0.0, 0.0], [-4.937, 9.095, 0.0], [0.0, 0.0, 29.0]], "added": ["Br 0.90 8.32 13.68", "Br 3.18 4.49 13.50", "Br 4.49 1.71 11.79"], "others": ["Ga 0.97 8.20 11.39", "Ga 2.84 4.78 11.24", "N -0.76 4.73 11.13", "N 4.82 7.77 11.13", "N 1.68 0.19 11.12", "N 7.30 3.24 11.12", "N 1.93 6.44 10.93", "Ga 5.68 6.19 10.92", "Ga -2.35 7.73 10.91", "Ga 0.09 3.15 10.91", "Ga 8.11 1.63 10.91", "Ga -2.45 4.55 10.34", "Ga 5.89 9.07 10.34", "N -0.58 7.72 10.27", "N 7.15 0.15 10.27", "N -3.38 6.25 10.27", "N 1.87 3.30 10.27", "N 9.91 1.69 10.27", "Ga 2.62 1.53 10.26", "Ga 5.66 3.18 10.25", "N 4.59 4.78 10.25", "Ga 0.26 5.95 10.16", "Ga 3.24 7.57 10.16", "N 3.10 0.98 8.44", "N 5.86 2.48 8.44", "Ga -0.88 8.36 8.44", "Ga 6.78 0.75 8.44", "N 8.67 4.00 8.40", "N -4.64 8.55 8.40", "Ga -3.71 6.84 8.37", "Ga 9.60 2.29 8.37", "Ga 1.56 3.81 8.37", "Ga 4.33 5.31 8.36", "N 0.62 5.49 8.31", "N 3.44 7.02 8.30", "Ga 6.99 3.79 7.51", "Ga 1.40 0.75 7.51", "Ga 4.18 2.28 7.50", "N -2.00 7.05 7.50", "N 8.49 0.97 7.50", "N 0.47 2.47 7.49", "N 0.78 8.55 7.49", "N 6.05 5.50 7.49", "Ga 1.71 6.83 7.48", "Ga -1.10 5.31 7.48", "Ga 4.52 8.37 7.48", "N 3.26 3.98 7.47"]}, "run_times": ["r²SCAN+rVV10 relaxation of the starting surface in our DFT code, with other functionals' single points (96 atoms): 776 s on 16 vCPUs (AMD EPYC).", "r²SCAN+rVV10 relaxations of a gas in our DFT code, with other functionals' single points, 5 runs (2 to 4 atoms): 56 to 321 s each on 8 vCPUs (AMD EPYC, Intel Xeon).", "relaxations with the treatment undone, on the learned potential PET-MAD-S (1.6): 167 s on 16 vCPUs (AMD EPYC 9755).", "HSE06 single points in our DFT code, from r²SCAN+rVV10's states, 2 runs (96 to 98 atoms): 29 to 50 s each on one H100.", "basin hopping on the learned potentials PET-MAD-XS and PET-MAD-S (1.6), 2 runs (98 atoms): 853 to 1,051 s each on 16 vCPUs (AMD EPYC, Intel Xeon).", "r²SCAN+rVV10 relaxations of a coverage's candidates in our DFT code, with other functionals' single points (98 atoms): 1,460 s on 16 vCPUs (AMD EPYC).", "relaxations with a learned potential, and not DFT, 2 runs (98 atoms): 2 s each on one shared H100.", "r²SCAN+rVV10 relaxations of the surfaces that products leave behind, in our DFT code, with other functionals' single points (94 atoms): 450 s on 16 vCPUs (Intel Xeon)."]}